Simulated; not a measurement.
{"formula": "Au2Ga2Al", "space_group": "P6_3/mmc", "property": "electric field gradients and quadrupole couplings", "method": {"name": "r²SCAN", "program": "dft", "known_error": "These runs use's own PAW data, which differ from the ground state's."}, "notes": ["The gradients are for atoms at rest. Vzz is the tensor's principal value of largest size. A coupling is the size of eQVzz/h, for the isotope's tabulated quadrupole moment Q (Stone, IAEA, INDC(NDS)-0833, 2021).", "Spin–orbit coupling is left out, which can move the gradients at and beside Au. In our tests it moved some heavy elements' by next to nothing, and Bi's in Bi₂Se₃ by over half."], "caution": "Some of these results are doubtful; see the notes after them.", "structure": {"cell": {"a": 4.069, "c": 12.923}, "sites": [["Au", "4f", "1/3", "2/3", 0.1445], ["Ga", "4f", "1/3", "2/3", 0.5601], ["Al", "2b", 0, 0, 0.25]], "relaxed_in": "r²SCAN", "starting_structure": "a guess, made by putting other elements into another crystal's structure, and relaxing or resizing it with learned potentials"}, "values": {"sites": {"Au": {"Vzz_1e21_V_per_m2": -19.3, "asymmetry": 0.0, "Vzz_axis": "along c (along its bonds to Au and Ga)", "isotope": "197Au", "quadrupole_coupling_size_MHz": 255, "highest_NQR_line_MHz": 127}, "Ga": {"Vzz_1e21_V_per_m2": -2.24, "asymmetry": 0.0, "isotope": "69Ga", "quadrupole_coupling_size_MHz": 9.28, "highest_NQR_line_MHz": 4.64}, "Al": {"Vzz_1e21_V_per_m2": 1.52, "asymmetry": 0.0, "isotope": "27Al", "quadrupole_coupling_size_MHz": 5.39, "highest_NQR_line_MHz": 1.62}}}, "ground_state": {"method": "r²SCAN", "program": "dft", "energy_above_hull_meV_per_atom": 23, "magnetic_order": "none"}, "notes_on_the_results": {"notes": ["By Löwdin's projections in the DFT code, Au's d orbitals hold 9.52 electrons, and dxy + dx²−y² − (dxz + dyz)/2 − dz² is +0.03, with z along the axis of Vzz. These counts move charge from anions to cations, so they compare only between sites with like neighbours, and to about 0.03 electron. A positive imbalance makes Vzz more positive, but uneven p orbitals, which aren't counted, often outweigh it.", "The gradient at Au is less sure than the known error says. Those of linear gold(I) were 11 to 38% too small, and those of square-planar gold(III) up to 1.9 mm/s off, most of all where the measured one is near zero.", "At Ga and Al, a coarser mesh of k-points may change the gradient by up to a quarter, or by 0.04 × 10²¹ V/m² where it is small."]}, "run_times": {"this_property": ["r²SCAN single point with electric field gradients (10 atoms, 2,800 k-points): 57 s on 4 vCPUs (Intel Xeon).", "r²SCAN single point with electric field gradients on a coarser k-mesh as a check (10 atoms, 1,280 k-points): 25 s on 4 vCPUs (Intel Xeon).", "r²SCAN single point (10 atoms, 576 k-points): 19 s on 4 vCPUs (AMD EPYC).", "Together these used 6.7 vCPU-minutes."]}}